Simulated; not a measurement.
{"formula": "ReSbOF10", "space_group": "Cmmm", "property": "spin–orbit splittings at the band edges", "method": {"name": "r²SCAN with spin–orbit coupling", "program": "dft", "known_error": "In our tests on 11 semiconductors with no atom heavier than tellurium, r²SCAN's split-off energies were typically 5% under the measured ones (in Carrier and Wei, arXiv:cond-mat/0403409), while its gaps are usually too narrow, and its spin splittings have had only one test against measurement (Sakano et al., arXiv:1205.3005)."}, "notes": ["The bands, and so the gap, were made self-consistent with spin–orbit coupling, with no atom moved.", "The crystal has an inversion, which with time reversal keeps every level twofold, so no band's spins are split.", "Coordinates of k are in the reciprocal axes of the conventional cell.", "The remaining notes are on the crystal's structure and ground state.", "In a crystal of molecules, the gap in r²SCAN+rVV10 was typically 35 to 45% narrower than by G₀W₀ in our tests."], "structure": {"cell": {"a": 10.438, "b": 11.473, "c": 6.472}, "sites": [["Re", "4g", 0.2005, 0, 0], ["Sb", "4j", 0, 0.3205, 0.5], ["O", "4g", 0.3587, 0, 0], ["F", "2a", 0, 0, 0], ["F", "2c", 0.5, 0, 0.5], ["F", "4j", 0, 0.1578, 0.5], ["F", "8o", 0.1734, 0, 0.2769], ["F", "8p", 0.171, 0.1557, 0], ["F", "16r", 0.1268, 0.3333, 0.2962]], "relaxed_in": "r²SCAN+rVV10", "starting_structure": "a measured one from the Crystallography Open Database"}, "values": {"r²SCAN_gap_without_the_coupling_eV": 2.91, "r²SCAN_gap_with_the_coupling_eV": 2.88, "valence_top_at": "Γ", "conduction_bottom_at": "zone-boundary point k = (0, 1, 0.5)", "valence_spin_splitting_meV": 0, "valence_spin_splitting_coefficient_α_eV_Å": 0, "conduction_spin_splitting_meV": 0, "conduction_spin_splitting_coefficient_α_eV_Å": 0}, "ground_state": {"method": "r²SCAN+rVV10", "program": "dft", "energy_above_hull_meV_per_atom": 0, "magnetic_order": "none"}, "notes_on_the_results": {"notes": ["Without the coupling, neither edge is a threefold level that lies clear of the other bands, so no split-off energy is given.", "The remaining notes are on the crystal's structure and ground state.", "Its volume ends 5% smaller than in the measured structure from which it began. The calculation leaves out thermal and zero-point expansion.", "The crystal's relaxation began in space group P2 with 26 atoms in the primitive cell, and ended within 0.03 Å of the higher symmetry of space group Cmmm."]}, "run_times": {"this_property": ["r²SCAN single point (26 atoms, 24 k-points): 20 s on 4 vCPUs (Intel Xeon).", "r²SCAN single point (26 atoms, 96 k-points): 16 s on 16 vCPUs (Intel Xeon).", "r²SCAN single point with band energies (26 atoms, 24 k-points, bands at 47 k-points): 22 s on 16 vCPUs (Intel Xeon).", "r²SCAN single point with band energies (26 atoms, 24 k-points, bands at 10 k-points): 29 s on 4 vCPUs (Intel Xeon).", "r²SCAN+SOC single point with band energies (26 atoms, 24 k-points, with a search for the band edges over many further k-points): 32 s on 16 vCPUs (Intel Xeon).", "Together these used 22 vCPU-minutes."]}}